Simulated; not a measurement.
{"formula": "SnSbTe4", "space_group": "C2/m", "property": "Mössbauer parameters", "of": {"nucleus": "119Sn"}, "method": {"name": "r²SCAN+rVV10", "program": "dft", "known_error": "In our tests its isomer shifts missed 27 measured ones by 0.12 mm/s on average, and its splittings were typically a quarter off, and too large for tin(II)."}, "notes": ["The parameters are for atoms at rest. Velocities are for the γ ray of 23.87 keV. The splitting has the sign of eQVzz, for the excited level's tabulated quadrupole moment Q of −132 mb (Stone, IAEA, INDC(NDS)-0833, 2021).", "The isomer shift is against CaSnO₃ or SnO₂, from the density at the nucleus by a straight line that is fitted to the measured shifts of 27 sites. How well it ranks similar crystals hasn't been tested.", "Spin–orbit coupling is left out, which can move the gradients at and beside Sn, Sb and Te. In our tests it moved some heavy elements' by next to nothing, and Bi's in Bi₂Se₃ by over half."], "structure": {"cell": {"a": 13.318, "b": 4.318, "c": 7.209, "beta": 115.37}, "sites": [["Sn", "2a", 0, 0, 0], ["Sb", "2d", 0, 0.5, 0.5], ["Te", "4i", 0.1518, 0, 0.4685], ["Te", "4i", 0.3539, 0, 0.038]], "relaxed_in": "r²SCAN+rVV10", "starting_structure": "a calculated one from the Alexandria database"}, "values": {"sites": {"Sn": {"isomer_shift_mm_per_s": 2.38, "quadrupole_splitting_mm_per_s": -0.52, "Vzz_1e21_V_per_m2": 6.22, "asymmetry": 0.12, "Vzz_axis": "towards a neighbouring Te"}}}, "ground_state": {"method": "r²SCAN+rVV10", "program": "dft", "energy_above_hull_meV_per_atom": 59, "magnetic_order": "none"}, "notes_on_the_results": {"notes": ["By Löwdin's projections, Sn's valence shell holds 1.59 s and 2.26 p electrons, of which the p orbital along the axis of Vzz holds 0.73 electrons, and the two across it 0.77 each on average. These counts move charge from anions to cations, so they compare only between sites with like neighbours, and to about 0.03 electron. In our tests an imbalance of under 0.2 electron followed the gradient poorly. In a few test crystals an s electron was worth about +3.6 mm/s of shift, and a p electron −0.4."]}, "run_times": {"this_property": ["r²SCAN+rVV10 single point with electric field gradients, 2 runs (6 atoms): 16 s (1,125 k-points) and 31 s (2,400 k-points) on 16 vCPUs (AMD EPYC).", "r²SCAN+rVV10 single point (6 atoms, 480 k-points): 18 s on 16 vCPUs (AMD EPYC).", "Together these used 17 vCPU-minutes."]}}